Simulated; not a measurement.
{"formula": "Ag2MnAlTe4", "space_group": "I-4", "property": "plasma frequency and Fermi velocity", "method": {"name": "r²SCAN+rVV10", "program": "The DFT code and BoltzTraP2 26.3.1", "known_error": "In our tests on 28 metals, its plasma frequencies missed the measured ones by 13% in the median and were mostly too high, most of all in the magnets Fe and FeSn, at 1.7 and 2.6 times the measured."}, "notes": ["BoltzTraP2 interpolated the bands from 456 irreducible k-points. The sums over the Fermi surface are at 300 K, without spin–orbit coupling. The plasma frequency is Drude's, unscreened. All electrons are taken to have one mean free path λ, which isn't calculated. Correlations that make electrons heavier are left out.", "These are the figures of the magnetic order that is given, and can change much with that order.", "The remaining notes are on the crystal's structure and ground state.", "r²SCAN+rVV10 can give a metal moments that are too large, or that the real one lacks, and can choose the wrong order."], "caution": "The crystal's structure or ground state is in some doubt; see the notes after the results.", "structure": {"cell": {"a": 6.258, "c": 12.381}, "sites": [["Ag", "2a", 0, 0, 0], ["Ag", "2c", 0, 0.5, 0.25], ["Mn", "2b", 0, 0, 0.5], ["Al", "2d", 0, 0.5, 0.75], ["Te", "8g", 0.2346, 0.2539, 0.6265]], "relaxed_in": "r²SCAN+rVV10", "starting_structure": "a calculated one from the Alexandria database"}, "values": {"plasma_frequency_eV": 2.09, "rms_fermi_velocity_1e5_m_per_s": 3.56, "resistivity_times_mean_free_path_1e-16_ohm_m2": 45.5, "lowest_plasma_frequency_eV": 2.09, "highest_plasma_frequency_eV": 2.1, "resistivity_times_mean_free_path_along_best_axis_1e-16_ohm_m2": 43.9, "resistivity_times_mean_free_path_along_worst_axis_1e-16_ohm_m2": 48.9, "spin_polarisation_of_current_percent": 100}, "ground_state": {"method": "r²SCAN+rVV10", "program": "dft", "energy_above_hull_meV_per_atom": 51, "magnetic_order": "ferromagnetic"}, "notes_on_the_results": {"notes": ["The plasma frequency is 2.09 eV in the ab plane and 2.10 along c, with a root mean square of 2.09.", "The resistivity times λ is 43.9 × 10⁻¹⁶ Ω m² in the ab plane and 48.9 along c, with a harmonic mean of 45.5.", "The mean plasma frequency is 2.09 eV for the majority spin and 0.00 eV for the minority spin, which add in squares. In these sums the two spins have 0.40 and 0.00 states per eV and atom. With one relaxation time, the current's spin polarisation is 100%, in favour of the majority spin.", "The remaining notes are on the crystal's structure and ground state.", "The Mn ions lie on a symmetry axis and, by a rough count from the net moment, may have their d level partly filled. Uniform strains that split it led to no clearly lower state, but no run started from a Jahn–Teller distortion that alternates from ion to ion. So r²SCAN+rVV10 could have missed a gap that needs such a distortion, or an order of the orbitals or charges."]}, "run_times": {"this_property": ["r²SCAN+rVV10 single point with band energies, 5 runs (8 atoms, 432 k-points, spin-polarised): from 30 s (bands at 67 k-points) to 91 s (bands at 320 k-points) on 16 vCPUs (AMD EPYC), summing to 4.8 min.", "BoltzTraP2, band interpolation and Boltzmann transport, 3 runs (8 atoms): from 6 s (8 bands, 67 irreducible k-points) to 6 s (7 bands, 456 irreducible k-points) on 4 vCPUs, summing to 18 s.", "Together these used 77 vCPU-minutes."]}}